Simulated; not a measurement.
{"formula": "C18H14Te", "space_group": "C2/c", "property": "orbital make-up of the electronic states", "method": {"name": "r²SCAN+rVV10, with Löwdin's projections of the states", "program": "our DFT code", "known_error": "In our tests on 61 crystals, our DFT code and VASP agreed within 0.05 eV on a centre and 1 point on a share nine times in ten, but another choice of orbitals often changes a share by 10 to 60% of itself, and typically moves a centre by 0.1 eV, or by 0.3 for an early metal's d and 0.7 for a metal's p."}, "notes": ["Our DFT code projects the states on free atoms' orbitals, made orthogonal by Löwdin's method, and our own script averages over energy, so counts and shares are approximate.", "A shell's centre is the mean energy of the middle 80% of its filled states, over all its element's atoms, and its marks are the means around their 10% and 90% points. Its count includes its share of the bonds, so a formally empty shell has one too.", "Energies are from the valence-band top, and states are counted down to −12 eV, or −17 for C 2p, Te 5s and Te 5p. A shell may have gaps between its marks, so its centre is a mean and needn't be a level. Weight in a distant band can pull a mark far out, and the centre too.", "The shares of the highest filled and the lowest empty state are means over any states that are degenerate with them. Those within 0.3 eV can differ, since a flatter band nearby can outweigh that state.", "The rest of the states lies in shells that aren't named, such as most elements' outer s, or in no orbital, as between the atoms.", "These states are calculated without spin–orbit coupling, which would split Te 5p.", "The remaining notes are on the crystal's structure and ground state.", "In a crystal of molecules, the gap in r²SCAN+rVV10 was typically 35 to 45% narrower than by G₀W₀ in our tests."], "values": {"filled_shells": {"C 2p": {"electrons_per_atom": 3.1, "centre_eV": -5.59, "lower_mark_eV": -12.0, "upper_mark_eV": -1.7}, "H 1s": {"electrons_per_atom": 0.7, "centre_eV": -6.06, "lower_mark_eV": -10.2, "upper_mark_eV": -3.7}, "Te 5s": {"electrons_per_atom": 1.7, "centre_eV": -10.66, "lower_mark_eV": -14.5, "upper_mark_eV": -4.0}, "Te 5p": {"electrons_per_atom": 3.6, "centre_eV": -3.26, "lower_mark_eV": -7.4, "upper_mark_eV": -0.2}}, "shares_within_0.3_eV_of_the_valence_band_top_percent": {"Te 5p": 60, "C 2p": 38, "the rest": 1}, "shares_within_0.3_eV_of_the_conduction_band_bottom_percent": {"C 2p": 79, "Te 5p": 8, "H 1s": 3, "Te 5s": 1, "the rest": 10}, "shares_of_the_highest_filled_state_percent": {"Te 5p": 60, "C 2p": 38, "H 1s": 1, "the rest": 1}, "shares_of_the_lowest_empty_state_percent": {"C 2p": 60, "Te 5p": 23, "H 1s": 2, "the rest": 15}}, "structure": {"cell": {"a": 25.355, "b": 4.868, "c": 11.205, "beta": 100.54}, "sites": [["C", "8f", 0.0436, 0.1687, 0.3564], ["C", "8f", 0.0716, 0.3428, 0.415], ["C", "8f", 0.1011, 0.3493, 0.0892], ["C", "8f", 0.1063, 0.4521, 0.975], ["C", "8f", 0.1366, 0.1528, 0.1463], ["C", "8f", 0.1475, 0.3488, 0.9192], ["C", "8f", 0.1779, 0.0516, 0.0917], ["C", "8f", 0.1825, 0.1521, 0.9772], ["C", "8f", 0.2161, 0.163, 0.6518], ["H", "8f", 0.0691, 0.4256, 0.1327], ["H", "8f", 0.1319, 0.0771, 0.2349], ["H", "8f", 0.1515, 0.4261, 0.8305], ["H", "8f", 0.2009, 0.3688, 0.6251], ["H", "8f", 0.2146, 0.0754, 0.9342], ["H", "8f", 0.2215, 0.151, 0.7504], ["H", "8f", 0.2554, 0.1421, 0.626], ["Te", "4e", 0, 0.882, 0.25]], "relaxed_in": "r²SCAN+rVV10", "starting_structure": "a measured one from the Crystallography Open Database"}, "ground_state": {"method": "r²SCAN+rVV10", "program": "our DFT code", "energy_above_hull_meV_per_atom": 285, "magnetic_order": "none"}, "run_times": {"this_property": ["Our DFT code, r²SCAN+rVV10 single point with density of states (66 atoms, 108 k-points, 720-point k-mesh for the density of states): 6.3 min on 16 vCPUs (Intel Xeon)."]}}